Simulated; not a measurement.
{"formula": "WO(P2O7)", "space_group": "C2/m", "property": "point defect", "of": {"defect": "Ta on W's site"}, "method": {"name": "r²SCAN+rVV10 supercell at one k-point, searched from several starting structures in PBEsol, relaxed in VASP, given its energies by single points in our DFT code, corrected for its size, and set against HSE06's band edges", "program": "VASP 6.6.1 for the supercells' structures, with our DFT code for their energies, our DFT code for the band edges and the permittivity, and pydefect 0.10.1 for the correction", "known_error": "Twenty-four acceptors' levels were 0.26 eV from measured ones on average, and mostly too deep; formation energies were 0.5 eV off for Schottky and Frenkel pairs, nearly all in halides, and a like calculation of neutral oxygen vacancies was 0.8 eV off. All those tests but the oxygen vacancies' had VASP's energies for the supercells, and not our DFT code's. The cells weren't relaxed again in our DFT code, which would usually change the energies only slightly. A capture's relaxation and emission peak are more sensitive to that."}, "notes": ["Charges from +1 to −1 were calculated, in a supercell of 88 atoms whose images lie 9.5 Å apart. There, at one mean-value k-point, away from Γ, VASP relaxed twelve defect structures with PBEsol, and then, with r²SCAN+rVV10, the best at each charge that the defect held. A relaxation stops, often at its first step in the second functional, once it is predicted to gain under 4 meV more in the first or 8 meV in the second, and that gain is counted. One that runs out of steps may have up to 50 meV left. The size correction (after Kumagai and Oba) uses a static permittivity of 4.6 to 14.0 by axis.", "Where Ta has a partly filled d or f shell, its levels are less sure, since r²SCAN misplaces such a shell.", "Spin–orbit coupling is left out, though it is strong in the 5d shell of Ta, so any level or spin that involves that shell is less sure.", "The remaining notes are on the crystal's structure and ground state.", "The gap in r²SCAN+rVV10 is typically 20 to 30% too narrow, by our tests."], "structure": {"cell": {"a": 15.392, "b": 5.148, "c": 6.901, "beta": 102.55}, "sites": [["W", "4i", 0.0996, 0, 0.2943], ["P", "4i", 0.3365, 0, 0.9531], ["P", "4i", 0.3406, 0, 0.3866], ["O", "4i", 0.0126, 0, 0.7554], ["O", "4i", 0.2424, 0, 0.3611], ["O", "4i", 0.24, 0, 0.8814], ["O", "4i", 0.3733, 0, 0.1872], ["O", "8j", 0.112, 0.2648, 0.1089], ["O", "8j", 0.1142, 0.2621, 0.5012]], "relaxed_in": "r²SCAN+rVV10", "starting_structure": "a calculated one from the Materials Project"}, "values": {"host_band_gap_eV": 3.59, "stable_charges": [1, 0, -1], "transition_levels": [{"charges": "+1/0", "above_valence_band_eV": null, "below_conduction_band_eV": null}, {"charges": "0/-1", "above_valence_band_eV": 1.23, "below_conduction_band_eV": 2.36}], "formation_energy_with_fermi_level_at_valence_band_top_eV": {"+1": null, "0": 2.21, "-1": 3.44}, "formation_energy_with_fermi_level_in_mid_gap_eV": 1.64, "growth_for_these_energies": {"favours_the_defect": "most", "chemical_potentials_from_elements_at_0_K_eV": {"Ta": -9.5, "W": -6.8}, "in_equilibrium_with": ["O₂ gas at 1000 K and 1 bar", "solid P₂O₅ from the Materials Project", "solid TaO(PO₄) from the Materials Project"]}, "unpaired_electrons": {"+1": null, "0": 1, "-1": 0}, "capture_of_a_carrier": {"charge_before": 0, "captures": "electron", "zero_phonon_line_eV": 2.36, "relaxation_energy_eV": null, "mean_phonon_energy_meV": null, "huang_rhys_factor": null, "classical_barrier_to_nonradiative_capture_eV": null, "emission_peak_if_radiative_eV": null, "emission_width_at_300_K_eV": null}}, "ground_state": {"method": "r²SCAN+rVV10", "program": "our DFT code", "energy_above_hull_meV_per_atom": 0, "magnetic_order": "none"}, "notes_on_the_results": {"notes": ["Aligned by the mean electrostatic potential, HSE06's valence-band top lies 0.76 eV below r²SCAN+rVV10's, and its conduction-band bottom 0.41 eV above r²SCAN+rVV10's, whose gap is 2.42 eV with the supercell's settings. These values leave out spin–orbit coupling, which hardly changes the ground state's gap. Unless it is said below, a deep level stays put while those edges move, so its depth changes by that edge's shift.", "The formation energies and levels are from single points in our DFT code with r²SCAN+rVV10, at the same k-point, on the structures that VASP relaxed: the perfect cell's and the defect's at charges of +1, 0 and −1. The elements' energies are our DFT code's too, as the chemical potentials are. The structures, the spins, the orbitals that decide which states count and the relaxation that follows a capture are VASP's. So are r²SCAN's own gap and band edges above, and the energy by which the perfect crystal traps a carrier, which therefore compares only roughly with the energies here.", "At a charge of −1, it has 5 O at 1.73 to 2.00 Å, where W had 5 O at 1.69 to 1.94 Å. At a charge of 0, with one unpaired electron and 71% of the atoms' spin on one O, it has 6 O at 1.89 to 2.08 Å, where W had 6 O at 1.69 to 2.15 Å. At a charge of +1, it has 6 O at 1.90 to 2.07 Å, where W had 5 O at 1.69 to 1.94 Å, and lies 0.4 Å off the site, and one O atom has moved 1.6 Å off its site, and two O have formed a bond of 1.49 Å.", "At a charge of 0 the defect can capture an electron from the conduction-band bottom, which frees 2.36 eV. The energy that the atoms then give to phonons is too sensitive to the small forces that were left on the initial structure, so it isn't given, and nor is what follows from it. Any error in HSE06's gap passes into these energies. Transitions within Ta's own d or f shells weren't calculated. The electron is taken from its band's edge, though by this method it first traps itself in this crystal, by 0.41 eV, which would lower the zero-phonon line by as much.", "O₂ is taken as no richer than at 1000 K and 1 bar, and all else is at 0 K. With the Fermi level less than 0.16 eV below the conduction-band bottom its energy is below zero, so it would form until it had pushed the Fermi level back.", "The level (+1/0) lies inside r²SCAN's own valence band, and would leave the gap if it moved with that edge to HSE06's. By this method, the last hole at a charge of +1 is bound hardly more deeply, if at all, than one that traps itself in the perfect crystal, which gains 1.05 eV with its self-interaction avoided. So it may belong or pass to the host, and that charge may not be stable. This Ta has no valence electron left to give once the defect's charge is −1, so at +1 the further holes are on the host's atoms. Only the nearest neighbours are listed, so longer bonds may be left out. In such a compound of W, HSE06's gap may be too wide as well as too narrow, and the levels' depths err with it. The edges' error also passes into the formation energies of charged states, and of those with a shallow or localised carrier.", "With two or more holes, this defect may have a lower structure than the search found, since two O atoms can then bond, and not every pair was tried. So the values that this is likeliest to change aren't given, and the others are for the structures that were found."]}, "run_times": {"this_property": ["Our DFT code, r²SCAN single point (22 atoms, 48 k-points): 15 s on 4 vCPUs (AMD EPYC).", "Our DFT code, r²SCAN single point (22 atoms, 144 k-points): 9 s on 16 vCPUs (AMD EPYC).", "Our DFT code, r²SCAN single point with band energies, 2 runs (22 atoms, 48 k-points): 7 s (bands at 38 k-points) and 10 s (bands at 78 k-points) on 16 vCPUs (AMD EPYC).", "Our DFT code, HSE06 single point with band energies (22 atoms, 48 k-points, bands at 2 k-points): 2.2 min on 16 vCPUs (AMD EPYC).", "Our DFT code, r²SCAN single point with band energies (22 atoms, 100 k-points, bands at 4 k-points): 8 s on 16 vCPUs (AMD EPYC).", "Our DFT code, r²SCAN DFPT Γ-point phonons, permittivity and Born charges with their ground state (22 atoms, 72 k-points, further k-points of its own for the field's response): 71 s on 16 vCPUs (AMD EPYC).", "pydefect, finite-size charge corrections, 13 runs: 2 to 3 s each on 4 vCPUs (AMD EPYC), summing to 38 s.", "Our DFT code, r²SCAN+rVV10 single point, 4 runs (88 atoms, 1 k-point): from 18 s to 3.2 min (spin-polarised) on 4 vCPUs (Intel Xeon), summing to 6.4 min.", "Our DFT code, r²SCAN+rVV10 single point with band energies (22 atoms, 100 k-points, bands at 4 k-points): 24 s on 4 vCPUs (Intel Xeon).", "Its runs, timed or not, include those on the perfect crystal, and any on an element, but not those behind its hull of competing phases."]}}